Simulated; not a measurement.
{"formula": "C15H12F3N3", "space_group": "P-1", "property": "refractive index and optical absorption", "method": {"name": "r²SCAN+rVV10 by independent particles, moved to HSE06's gap, without excitons, local fields, phonons or spin–orbit coupling", "program": "dft", "known_error": "In our tests on three crystals of molecules or rare-gas atoms the refractive index was 6 to 9% too high, partly because their relaxed cells are denser than the measured ones."}, "notes": ["Local fields, which are strong in a molecule or a molecular ion, would lower the index most along its bonds, and can halve the birefringence.", "The onsets rest on HSE06's gap, which is too narrow in such crystals, and leave out excitons, which lower a real edge and so take back much of that error, or reverse it. In our two tests, that gap lay 0.3 and 0.4 eV above the measured edge of absorption.", "Coordinates of k are in the reciprocal axes of the conventional cell.", "The remaining notes are on the crystal's structure and ground state.", "In a crystal of molecules, the gap in r²SCAN+rVV10 was typically 35 to 45% narrower than by G₀W₀ in our tests."], "values": {"refractive_index_at_long_wavelengths": 1.83, "electronic_permittivity": 3.41, "refractive_index_at_589_nm": 1.92, "refractive_index_at_589_nm_by_polarisation": {"at 44° from a": 1.53, "at 56° from b": 1.87, "at 43° from b": 2.35}, "birefringence_at_long_wavelengths": 0.646, "birefringence_at_589_nm": 0.826, "abbe_number": 10, "onset_of_direct_absorption_at_1_per_μm_eV": 3.17, "onset_above_band_gap_eV": 0.01, "onset_of_direct_absorption_at_10_per_μm_eV": 3.19, "direct_absorption_at_589_nm_per_μm": 0, "efficiency_of_an_ideal_solar_cell_0.5_μm_thick_by_direct_absorption_percent": 3.0}, "structure": {"cell": {"a": 4.668, "b": 10.914, "c": 13.532, "alpha": 111.98, "beta": 95.39, "gamma": 101.11}, "sites": [["C", "2i", 0.02, 0.0544, 0.3722], ["C", "2i", 0.0312, 0.0931, 0.7018], ["C", "2i", 0.0546, 0.6823, 0.2455], ["C", "2i", 0.1165, 0.8214, 0.3199], ["C", "2i", 0.2167, 0.8732, 0.0156], ["C", "2i", 0.2234, 0.4664, 0.186], ["C", "2i", 0.2219, 0.5914, 0.2674], ["C", "2i", 0.2652, 0.6686, 0.6676], ["C", "2i", 0.2939, 0.2818, 0.8644], ["C", "2i", 0.3857, 0.3827, 0.2077], ["C", "2i", 0.389, 0.6289, 0.3703], ["C", "2i", 0.4303, 0.8307, 0.077], ["C", "2i", 0.4453, 0.4542, 0.6092], ["C", "2i", 0.4446, 0.5795, 0.6901], ["C", "2i", 0.4851, 0.7014, 0.052], ["H", "2i", -0.0102, 0.8153, 1.0058], ["H", "2i", 0.0308, 0.6305, 0.6676], ["H", "2i", 0.1002, 0.4371, 0.1053], ["H", "2i", 0.2283, 0.9813, 0.0589], ["H", "2i", 0.2821, 0.862, 0.3926], ["H", "2i", 0.2623, 0.8561, 0.9343], ["H", "2i", 0.337, 0.7734, 0.7278], ["H", "2i", 0.3165, 0.4223, 0.5288], ["H", "2i", 0.2795, 0.6694, 0.5877], ["H", "2i", 0.3837, 0.2858, 0.1438], ["H", "2i", 0.3806, 0.6071, 0.9833], ["H", "2i", 0.3872, 0.7228, 0.4362], ["N", "2i", 0.1474, 0.3663, 0.8443], ["N", "2i", 0.2349, 0.1431, 0.7941], ["N", "2i", 0.3996, 0.0744, 0.8294], ["F", "2i", 0.1312, 0.138, 0.3264], ["F", "2i", 0.2127, 0.0843, 0.4632], ["F", "2i", 0.2326, 0.9156, 0.5969]], "relaxed_in": "r²SCAN+rVV10", "starting_structure": "a measured one from the Crystallography Open Database"}, "ground_state": {"method": "r²SCAN+rVV10", "program": "dft", "energy_above_hull_meV_per_atom": 312, "magnetic_order": "none"}, "notes_on_the_results": {"notes": ["Every transition is moved up by 0.66 eV, which makes the least direct gap 3.17 eV, as in HSE06. That is also its band gap, to within 0.02 eV.", "The transition across r²SCAN+rVV10's least direct gap, at a point near k = (0.5, 0, −0.28), is weak: its Kane energy 2|p|²/m is 0.46 eV, as a mean over polarisations. Several states lie at each end, and the Kane energy is summed over those at one end. The first transition at that point whose mean Kane energy is 1 eV or more lies 1.16 eV higher. But absorption is strong just above that gap, so the transition across the least direct gap doesn't describe the edge.", "Some polarisation reaches 1 per μm at 3.17 eV, and at 4.20 eV all of them do, a spread of 1.03 eV. The first polarisation lies at 39° from a and the last at 40° from a, 79° apart.", "Up to 10 eV, the mean ε₂, smoothed by 0.1 eV, has 7 peaks, of which the lowest in energy and the most prominent are 3.4 at 3.7 eV, 4.1 at 4.5 eV, 2.4 at 5.8 eV and 2.5 at 6.6 eV.", "The mean indices, the absorption, its onsets and the efficiency are from n and k averaged over the three principal polarisations, whose permittivities are the eigenvalues of the complex tensor. The electronic permittivity is the mean of those eigenvalues in the static limit, and so needn't be the mean index squared.", "Sunlight (AM1.5G) offers 1.2 mA/cm² above the band gap of 3.16 eV, of which a film 500 nm thick on a mirror, with no reflection at its front, absorbs 1.1. With only the radiative loss of a perfect absorber with that gap, a film's efficiency would be 3.0%.", "The remaining notes are on the crystal's structure and ground state.", "Its volume ends 9% smaller than in the measured structure from which it began. The calculation leaves out thermal and zero-point expansion."]}, "run_times": {"this_property": ["HSE06 single point with band energies (66 atoms, 20 k-points, bands at 9 k-points): 1.9 min on 32 vCPUs (Intel Xeon).", "r²SCAN+rVV10 single point with independent-particle optics (66 atoms, 32 k-points, 262 bands, k·p interpolation between the k-points): 34 s on 16 vCPUs (AMD EPYC).", "r²SCAN+rVV10 single point with independent-particle optics (66 atoms, 32 k-points, 1 k-point for the optics, 91 empty bands): 43 s on 16 vCPUs (Intel Xeon).", "Together these used 82 vCPU-minutes."]}}